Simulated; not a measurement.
{"formula": "Pd5AuIn2", "space_group": "I4/mmm", "property": "relaxed structure and formation energy", "method": {"name": "r²SCAN", "program": "dft", "known_error": "On alloys and other crystals with few anions or none in our tests, it missed measured formation enthalpies by 0.05 eV per atom and volumes by 1.5% on average. Its competing phases and elements may have used any of our builds. Put on one zero, their energies agreed within 0.13 meV per atom in nine of ten, but about one magnetic run in fifty ended in another state."}, "notes": ["A learned potential took the relaxation's first steps, and DFT finished it. No distortion of lower symmetry was looked for, except any that an order of spins or orbitals brings, so the crystal may be unstable against one.", "The values with spin–orbit coupling rest on a further run, with no atom moved. All the others leave it out.", "The hull is built from a list of measured and predicted phases of these elements, in the same method. Most of those were relaxed by a learned potential and then loosely by DFT, which in a few left the potential's cell as it was.", "In our tests the cohesive energies of 22 transition metals missed by 0.4 eV per atom on average, and a compound carries its elements' errors in proportion.", "The states at the Fermi level are averaged over about 0.1 eV.", "A label such as Pd1 counts that element's sites, in the structure's order.", "The formation energy is relative to fcc Pd (ferromagnetic in r²SCAN, unlike the real metal; the moments lower that metal by about 10 meV per Pd atom), fcc Au and tetragonal In."], "structure": {"cell": {"a": 5.793, "c": 7.779}, "sites": [["Pd", "2a", 0, 0, 0], ["Pd", "8f", 0.25, 0.25, 0.25], ["Au", "2b", 0, 0, 0.5], ["In", "4c", 0, 0.5, 0]], "relaxed_in": "r²SCAN", "before_relaxation": {"source": "a calculated one from the Alexandria database", "space_group": "I4/mmm", "cell": {"a": 5.845, "c": 7.874}, "sites": [["Pd", "2a", 0, 0, 0], ["Pd", "8f", 0.25, 0.25, 0.25], ["Au", "2b", 0, 0, 0.5], ["In", "4c", 0, 0.5, 0]]}}, "values": {"formation_energy_eV_per_atom": -0.477, "energy_above_hull_meV_per_atom": 13, "cohesive_energy_eV_per_atom": 4.07, "band_gap_eV": 0.0, "states_at_fermi_level_per_eV_per_atom": 0.34, "unenhanced_sommerfeld_coefficient_mJ_per_K2_per_mol_of_atoms": 0.81, "density_g_per_cm3": 12.19, "volume_Å3_per_atom": 16.32, "magnetic_order": "none", "formation_energy_with_spin_orbit_eV_per_atom": -0.477, "band_gap_with_spin_orbit_eV": 0.0, "states_at_fermi_level_with_spin_orbit_per_eV_per_atom": 0.35, "dimensions_of_bonding": 3, "is_polar": false, "nearest_neighbours_Å": {"Pd–Au": 2.82, "Pd–In": 2.82, "Pd–Pd": 2.82}, "neighbours": {"Pd1": "8 Pd at 2.82 Å and 4 In at 2.90 Å [cuboctahedron]", "Pd2": "6 Pd (2 at 2.82 and 4 at 2.90 Å), 2 Au at 2.82 Å and 4 In at 2.82 Å [cuboctahedron]", "Au": "8 Pd at 2.82 Å and 4 In at 2.90 Å [cuboctahedron]", "In": "10 Pd (8 at 2.82 and 2 at 2.90 Å) and 2 Au at 2.90 Å [cuboctahedron]"}, "shortest_distances_of_other_pairs_Å": {"In–In": 3.89}, "lowest_mixture_of_other_formulas": [{"formula": "Pd3In", "space_group": "I4/mmm", "share_of_atoms": 0.5, "formation_energy_eV_per_atom": -0.503, "structure_is_from": "the Materials Project"}, {"formula": "Pd2AuIn", "space_group": "P4/mmm", "share_of_atoms": 0.5, "formation_energy_eV_per_atom": -0.478, "structure_is_from": "OQMD"}], "energy_above_that_mixture_meV_per_atom": 13}, "notes_on_the_results": {"notes": ["Another structure of this formula, one from Alexandria in space group Pbam, lies 7 meV per atom below the crystal. That structure has a formation energy of −0.484 eV per atom and 16.3 Å³ per atom, and is listed with 16 atoms in its primitive cell. On its own mesh of k-points, that structure's gap is zero in r²SCAN.", "No lower state came from starting with parallel spins."]}, "run_times": {"relaxation_and_ground_state": ["The learned potential PET-MAD, first guess at the structure, which DFT may not use (8 atoms): 11 s on 4 vCPUs (AMD EPYC).", "r²SCAN single point, 5 runs (8 atoms): from 9 s (7×7×7 k-mesh, light settings) to 18 s (9×9×9 k-mesh) on 4 vCPUs (Intel Xeon), summing to 70 s.", "r²SCAN relaxation (8 atoms, 7×7×7 k-mesh, 4 steps): 20 s on 4 vCPUs (Intel Xeon).", "r²SCAN relaxation (8 atoms, 9×9×9 k-mesh, 5 steps): 18 s on 16 vCPUs (Intel Xeon).", "r²SCAN single point with band energies (8 atoms, 7×7×7 k-mesh, bands at 150 k-points): 25 s on 4 vCPUs (Intel Xeon).", "r²SCAN single point with density of states (8 atoms, 5×5×5 k-mesh, 10×10×10 k-mesh for the density of states): 18 s on 4 vCPUs (Intel Xeon).", "r²SCAN+SOC single point with density of states (8 atoms, 5×5×5 k-mesh, 10×10×10 k-mesh for the density of states): 17 s on 16 vCPUs (Intel Xeon).", "Together these used 19 vCPU-minutes."]}}